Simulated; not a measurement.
{"formula": "MgPt3", "space_group": "Pm-3m", "property": "electron–phonon coupling and superconductivity", "method": {"name": "Harmonic phonons and their coupling to the electrons by linear response in r²SCAN, without spin–orbit coupling, and then the isotropic Eliashberg equations, with an assumed μ* of 0.13, the conventional value (arXiv:cond-mat/9604124), which we take at the phonons' root mean square energy", "program": "dft", "known_error": "In our tests on 39 superconductors it gave 0.3 to 5.5 times the measured transition temperature, and typically 1.3 times, on 20 its λ was typically 1.5 times the value inferred from experiment, and a few metals that hardly superconduct, or don't, got transitions of up to 12 K."}, "notes": ["The mesh of phonons stands for a supercell 12 Å wide. The electrons' smearing of 0.4 eV, with which the phonons were calculated, can hide a weak charge-density wave. For the sums over the Fermi surface, the phonons and their coupling were interpolated onto a much denser mesh.", "Spin–orbit coupling is left out, which may matter with Pt.", "Our own script gets the gap at 0 K, which is Δ and not 2Δ, from the isotropic transition by Mitrović's fit, the coherence length from that gap, and the penetration depth from λ and the plasma energy, as means over directions for a crystal without defects."], "values": {"electron_phonon_coupling_lambda": 0.51, "lambda_by_the_element_that_moves": {"Mg": 0.02, "Pt": 0.49}, "three_lowest_branches_share_of_lambda_percent": 36, "most_strongly_coupled_share_of_the_zone_that_gives_half_of_lambda_percent": 45, "superconducting_temperature_K": 1.1, "superconducting_temperature_at_other_mu_star_K": {"0.10": 1.8, "0.16": 0.57}, "superconducting_temperature_anisotropic_K": 1.3, "superconducting_temperature_by_mcmillans_formula_K": 1.2, "superconducting_temperature_by_allen_and_dynes_formula_K": 1.2, "superconducting_gap_meV": 0.17, "gap_spread_percent": 52, "london_penetration_depth_nm": 36, "coherence_length_nm": 430, "sommerfeld_coefficient_with_phonon_enhancement_mJ_per_K2_per_mol_of_formula_units": 14, "states_of_both_spins_at_fermi_level_per_eV_per_atom": 0.96, "plasma_energy_eV": 6.7, "root_mean_square_fermi_speed_1e6_m_per_s": 0.52, "coupling_weighted_logarithmic_mean_phonon_energy_meV": 13, "coupling_weighted_root_mean_square_phonon_energy_meV": 14, "lambda_times_mean_square_phonon_energy_meV2": 100, "phonon_energy_below_which_half_of_lambda_lies_meV": 13, "highest_phonon_energy_meV": 35}, "structure": {"cell": {"a": 3.928}, "sites": [["Mg", "1a", 0, 0, 0], ["Pt", "3c", 0, 0.5, 0.5]], "relaxed_in": "r²SCAN", "starting_structure": "a calculated one from the Materials Project"}, "ground_state": {"method": "r²SCAN", "program": "dft", "energy_above_hull_meV_per_atom": 0, "magnetic_order": "none"}, "notes_on_the_results": {"notes": ["The anisotropic transition temperature is from equations that let the gap vary over the Fermi surface, and follow the density of states away from the Fermi level. At a quarter of that temperature, the middle 90% of the states at the Fermi level have gaps of 0.14 to 0.24 meV, a spread of 52% of their mean.", "With an eighth of the points on the mesh for the Fermi surface, λ comes out within 1%, and the transition within 0.1 K. The full mesh's density of states is within 3% of the converged one. The phonons' own mesh wasn't refined. The phonons were calculated directly at none of the wavevectors that would double the primitive cell, so an instability there could be missed."]}, "run_times": {"this_property": ["r²SCAN single point (4 atoms, 128 k-points): 4 s on 4 vCPUs (Intel Xeon).", "r²SCAN relaxation, 2 runs (4 atoms, 4 steps): 8 s (686 k-points) and 15 s (3,456 k-points) on 4 vCPUs (Intel Xeon).", "r²SCAN DFPT electron–phonon coupling with its ground state, Boltzmann resistivity and Eliashberg equations (4 atoms, 9×9×9 k-mesh, 3×3×3 q-mesh, 26×26×26 fine k- and q-mesh): 4.8 min on 16 vCPUs (Intel Xeon).", "Together these used 78 vCPU-minutes."]}}